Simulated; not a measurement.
{"formula": "C20H40CuN6O6", "space_group": "P-1", "property": "magnetic ground state among collinear orders", "method": {"name": "r²SCAN+rVV10", "program": "dft", "known_error": "On insulators without a U in our tests, it told rightly whether a magnet has a net moment or is an antiferromagnet in 124 of 135, missed measured ordered moments by 0.4 μB on average, and gave an order to 9 of 22 that really have none. Its competing phases and elements may have used any of our builds. Put on one zero, their energies agreed within 0.13 meV per atom in nine of ten, but about one magnetic run in fifty ended in another state."}, "notes": ["The moments are spins alone, and a site's is that within a sphere whose radius is about 0.4 of its atom's shortest bond.", "A label such as N1 counts that element's sites, in the structure's order.", "r²SCAN binds monovalent Cu in oxides too weakly against divalent Cu and the metal, by about 0.1 eV for each Cu atom in our test against measurement. So it makes Cu₂O unstable against CuO and Cu, though the real one is stable.", "Without a U, the gap in r²SCAN+rVV10 of a compound with moments on an open d shell can be several times too narrow."], "caution": "Some of these results are doubtful; see the notes after them.", "values": {"magnetic_order": "ferromagnetic", "kind_of_order_is_decided_in_this_method": false, "net_moment_μB_per_formula_unit": 1.0, "magnetisation_T": 0.021, "site_moments_μB": {"N1": 0.04, "N2": 0.04, "Cu": 0.6}}, "structure": {"cell": {"a": 8.209, "b": 8.567, "c": 9.06, "alpha": 67.94, "beta": 69.28, "gamma": 75.88}, "sites": [["N", "2i", 0.0579, 0.0234, 0.7578], ["N", "2i", 0.1863, 0.7912, 0.0091], ["N", "2i", 0.3352, 0.1614, 0.0077], ["H", "2i", 0.0419, 0.0318, 0.2393], ["H", "2i", 0.0243, 0.4317, 0.3047], ["H", "2i", 0.0986, 0.4603, 0.0912], ["H", "2i", 0.0807, 0.3991, 0.8312], ["H", "2i", 0.0868, 0.198, 0.5151], ["H", "2i", 0.1104, 0.6914, 0.8688], ["H", "2i", 0.1383, 0.5884, 0.4198], ["H", "2i", 0.1541, 0.257, 0.6492], ["H", "2i", 0.1587, 0.8288, 0.5533], ["H", "2i", 0.2287, 0.7772, 0.2925], ["H", "2i", 0.2746, 1.0063, 0.4448], ["H", "2i", 0.2941, 0.8422, 0.9945], ["H", "2i", 0.3035, 0.5683, 0.1521], ["H", "2i", 0.3294, 0.9819, 0.7084], ["H", "2i", 0.3306, 0.5336, 0.6593], ["H", "2i", 0.3841, 0.5076, 0.9204], ["H", "2i", 0.4445, 0.4831, 0.369], ["H", "2i", 0.4704, 0.7534, 0.3922], ["H", "2i", 0.4545, 0.1695, 0.4925], ["H", "2i", 0.4992, 0.686, 0.8186], ["Cu", "1a", 0, 0, 0], ["C", "2i", 0.0454, 0.5282, 0.182], ["C", "2i", 0.0528, 0.1989, 0.6433], ["C", "2i", 0.1281, 0.7016, 0.3127], ["C", "2i", 0.1728, 0.6417, 0.1625], ["C", "2i", 0.2223, 0.7491, 0.8552], ["C", "2i", 0.2272, 0.9165, 0.7133], ["C", "2i", 0.2673, 0.8868, 0.5475], ["C", "2i", 0.392, 0.6292, 0.8202], ["C", "2i", 0.4318, 0.6006, 0.6538], ["C", "2i", 0.4392, 0.7695, 0.5138], ["O", "2i", 0.2627, 0.1369, 0.1606], ["O", "2i", 0.2519, 0.1517, 0.9188], ["O", "2i", 0.4884, 0.1973, 0.9418]], "relaxed_in": "r²SCAN+rVV10", "starting_structure": "a measured one from the Crystallography Open Database"}, "ground_state": {"method": "r²SCAN+rVV10", "program": "dft", "energy_above_hull_meV_per_atom": 215}, "notes_on_the_results": {"notes": ["The magnetic order is undecided, since the lowest states are too close to rank with confidence. One of them has opposed spins and no net moment, and the values are for another. The spins lie 8.2 Å or more apart and hardly couple, so they would be paramagnetic at all but the lowest temperatures.", "This is the lowest state found from nine collinear starts. With the full k-points, and relaxed only where that promised a gain, the best other state, in which the share of Cu–Cu pairs that are opposed is none at 8.21 Å, all at 8.57 Å and all at 9.06 Å, lies within 0.1 meV per Cu of it."]}}